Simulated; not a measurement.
{"defect": "C in place of O", "place": "7.9 Å from the electrode's outer plane at interface 1, in the amorphous Al₂O₃", "stack": "amorphous Al₂O₃ between Mo(110) electrodes", "series": ["C in place of O, in a stack of amorphous Al₂O₃ between Mo(110) electrodes, by its depth", "Impurities in place of O in the middle of the oxide, in a stack of amorphous Al₂O₃ between Mo(110) electrodes, by the element", "C in place of O in the middle of the oxide, for amorphous Al₂O₃ between electrodes, by the electrode"], "model": "The clean cell has 245 atoms and an area of 112 Å², with sides of 10.3 and 10.9 Å. It repeats the electrode and the oxide with no vacuum, so it's a shorted capacitor with two interfaces, whose outer planes of metal are 18.4 Å apart. The electrode is 5 atomic planes of bcc Mo(110). It has r²SCAN's lattice. The oxide has its exact formula, with no further oxygen for the electrode. So thin a glass lies partly in layers along the electrodes. The learned potential PET-MAD melted the oxide and cooled it over 19 ps to its bulk's density, with springs that kept the electrode whole and the layers from mixing. r²SCAN took the lowest of 3 such stacks, moved oxygen between its faces and its middle to let out a frozen charge, tried 56 local disturbances on it (none of the last round lowered it by over 0.06 eV), and relaxed its atoms and period. It is one model, and a real interface has many structures. A barrier comes from a straight line through the oxide's inner potentials, extended towards the metal, though in a glass they can bend. ", "method": "Plane-wave PAW DFT, with waves that fade out about a cutoff of 510 eV and end at 561, a shifted 2×2×1 k-mesh and 0.2 eV of Gaussian smearing, extrapolated to none. The meta-GGA r²SCAN and the screened hybrid HSE06 each relaxed all the atoms, and the meta-GGA LAK is a single point on r²SCAN's structures. Each functional's last run had a search for lower electronic states, and a free spin unless a note says otherwise. A hybrid gives the oxide the widest gap of these, and is the least suited to the metal. The learned potential PET-MAD relaxed 16 starts at this site. r²SCAN relaxed 3 of the resulting forms, and then the lowest with its ions moved as for a higher and a lower charge. HSE06 began from r²SCAN's lowest, from any near rival of another charge, and with those moves if a level lay near the Fermi level. Before r²SCAN's lowest form was chosen, another learned potential relaxed 64 distortions of the best so far, and r²SCAN relaxed 3 of the new forms that it gave. The lattice is the clean stack's. Every formation energy includes r²SCAN's step to a 4×4×1 mesh, which is −0.00 eV. The oxide's band edges are its bulk's in the same functional, lined up by the potential at its inner atoms. A glass's lie in the tails of its bands. The cell is neutral, so any charge on the defect comes from the electrodes, whose Fermi level sets it. Every value is for this cell's 8.9 × 10¹³ defects per cm², with no correction to a lone defect. Inside the oxide that density favours smaller charges, lowers a positive defect's levels and raises a negative one's. No value has vibrations or temperature.", "known_errors": "Against 10 measured barriers for electrons, in stacks with stoichiometric interfaces, HSE06 was 1.34 eV off on average (42% of their size), mostly too low. That failed our check, as it did no better between like cases than predicting no change. Against 8 measured barriers for electrons, in stacks with oxidised interfaces, HSE06 was 0.80 eV off on average (25% of their size), mostly too low. That failed our check, as it did no better between like cases than predicting no change. A defect's shift of the barrier had the measured sign in 9 of 9 cases in HSE06, as a median over sites, though 7 of those medians were under 0.1 eV. No formation energy or size of a shift was checked. Where this model's barriers differ from a real gate's, a defect inside the oxide can take another charge there, and its energy differs by about its charge times that. In r²SCAN, doubling the cell's area (at one k-point) lowered the formation energies of charged defects inside the oxide by 0.07 to 0.21 eV in HfO₂ (four cases, averaging 3.5% of their mean size) and by 0.4 to 0.5 eV in SiO₂ (three, 23%). It moved two in amorphous Al₂O₃ by −0.1 and +0.7 eV, the second of which had rebuilt the small cell's glass, and two at an interface by up to 0.06 eV. A harder search, from other random starts, agreed within 0.02 eV in 22 of 23 sampled cases, and lowered one O vacancy in a glass by 1.4 eV (23%). Both used only PET-MAD. Further starts from another learned potential lowered 5 of 50 cases by over 0.1 eV, by a median of 0.4 eV (19%) and up to 4.8, and the method says whether this case had those. No search annealed, so a lower form can still be missed, above all in a glass.", "notes": ["In r²SCAN O83 has left its site, 6.5 Å from the electrode's outer plane at interface 1, in the amorphous Al₂O₃, for a place 1.8 Å away and 6.1 Å from the electrode's outer plane at interface 1, in the amorphous Al₂O₃. So the values are of the defect together with that rearrangement.", "The values in LAK are of another structure than r²SCAN's lowest, which doesn't have the same rearrangement.", "In HSE06 and r²SCAN the bonding also changed over 5 Å from the defect (8 bonds), which is particular to this model, and the bands' shifts include that dipole. Atoms there moved by up to 1.0 Å, so in another cell the energy could differ by half an eV or more.", "In LAK the program warned that some Bader basins are unstable, as they can be in a metal, so those atoms' charges are less sure."], "conventions": "A formation energy exchanges atoms with graphite and O₂ molecules. A solid element has its r²SCAN structure and no spin. Edges and peaks count from the Fermi level, and the near atoms' places from the defect, with z rising through the oxide from interface 1 to 2. The barrier runs from the Fermi level to the oxide's conduction edge, and HSE06's is for its own relaxed stack. The bands' shift fades towards a far electrode because the two are shorted. A peak is one in the density of Kohn–Sham states on the oxide's atoms near the defect, between −5 and +2.8 eV, and isn't a charge transition level. An orbital of both spins that lay wholly on those atoms would count as two states. The defect's charge state counts from the clean site, and is inferred from the count of electrons, the spin and the electrode's gain of Bader electrons, where those agree. Other charge states are given if they were found within 0.7 eV in r²SCAN, or 0.35 in HSE06. The electrode's gain is a tenth to four fifths of the charge, since the oxide's polarisation offsets part of it, and its outer layer can take part.", "the_site_in_the_clean_stack_in_r²SCAN": [{"atom": "O223", "bonds_angstrom": ["Al 1.72", "Al 1.87", "Al 2.04"], "bader_charge": -1.71}], "formation_energy_eV": {"LAK": 7.94, "r²SCAN": 7.81}, "inferred_charge_state": {"LAK": "0", "r²SCAN": "not clear"}, "other_charge_states_found_eV_higher": {"HSE06": {"0": 0.15}, "LAK": {"+1": 0.17}, "r²SCAN": {"+1": 0.21, "0": 0.12}}, "electron_barrier_of_the_clean_interface_eV": {"HSE06": 1.84, "LAK": 1.63, "r²SCAN": 1.53}, "agreement_of_the_functionals": {"formation_energy": "the same sign in all, with a spread of 0.34 eV, or 4% of its mean size"}, "relaxed_structure": {"HSE06": {"place": "6.9 Å from the electrode's outer plane at interface 1, in the amorphous Al₂O₃", "bonds_angstrom": {"C246": {"O83": 1.46, "Al203": 1.92, "Al153": 1.95}}, "new_bonds_between_host_atoms_angstrom": {"O83–Al138": 1.8, "O89–Al168": 1.98, "O99–Al159": 1.92, "Al100–O163": 1.92}, "broken_bonds_angstrom": {"O83–Al153": 2.98, "O83–Al203": 2.86, "O89–Al144": 3.2, "O98–Al100": 2.31, "O99–Al156": 3.0, "O161–Al215": 3.13}, "largest_move_of_a_host_atom_angstrom": {"within 5 Å": 2.08, "beyond": 0.98}, "near_atoms_angstrom": {"C246": [0.0, 0.0, 0.0], "O83": [0.47, 0.29, 1.34], "Al203": [-1.71, -0.88, -0.09], "Al153": [1.0, 0.59, -1.57], "Al129": [0.64, -1.48, 1.79], "O210": [-0.31, 1.97, -1.75], "O98": [-1.19, -2.12, 1.26], "O96": [1.95, 1.9, -0.61], "Al138": [0.05, 1.88, 2.08], "O130": [-1.94, -1.13, -1.81], "O93": [1.4, -2.55, 0.45], "O115": [0.35, -0.29, -3.13], "Al116": [0.7, 3.09, -0.82], "O235": [-3.27, -0.05, 0.48], "O179": [0.06, 3.21, 0.85], "O189": [2.66, 0.24, -2.36], "O193": [2.39, -1.32, 2.32]}}, "r²SCAN": {"bonds_angstrom": {"C246": {"Al203": 1.91, "Al138": 1.92, "Al129": 1.92}}, "new_bonds_between_host_atoms_angstrom": {"O83–Al143": 1.92, "O94–Al141": 1.93, "Al116–O178": 1.93, "O126–Al136": 1.93, "Al200–O212": 2.09}, "broken_bonds_angstrom": {"Mo80–Al136": 3.57, "Al81–O178": 2.63, "O83–Al203": 3.77, "O98–Al129": 3.22, "O126–Al228": 2.74, "Al129–O233": 3.36, "O154–Al216": 2.57}, "largest_move_of_a_host_atom_angstrom": {"within 5 Å": 1.81, "beyond": 0.53}}, "r²SCAN's other form, which is the lowest in LAK": {"bonds_angstrom": {"C246": {"O83": 1.69, "Al138": 1.9, "Al129": 1.92, "Al203": 1.94}}, "new_bonds_between_host_atoms_angstrom": {"O113–Al186": 2.29}, "broken_bonds_angstrom": {"O98–Al129": 2.51}, "largest_move_of_a_host_atom_angstrom": {"within 5 Å": 0.38, "beyond": 0.16}}}, "other_minima_without_the_electronic_search": {"HSE06": [{"eV_higher": 0.15, "bonded_to": "three Al and one O"}, {"eV_higher": 0.33, "bonded_to": "three Al", "spin_in_the_oxide_muB": 1.0}], "r²SCAN": [{"eV_higher": 0.12, "bonded_to": "three Al and one O"}, {"eV_higher": 0.21, "bonded_to": "two Al and one O", "spin_in_the_oxide_muB": 1.0}, {"eV_higher": 0.39, "bonded_to": "three Al and one O"}, {"eV_higher": 0.49, "bonded_to": "two Al and one O", "spin_in_the_oxide_muB": 1.0}, {"eV_higher": 0.54, "bonded_to": "three Al", "spin_in_the_oxide_muB": 1.0}]}, "electrons": {"HSE06": {"oxide_edges_nearest_the_defect_in_the_clean_stack_eV": {"valence": -3.63, "conduction": 1.81}, "those_edges_as_the_layer_of_defects_shifts_them_eV": {"valence": -3.98, "conduction": 1.46}, "peaks_that_it_adds_in_that_gap": [{"eV": -2.35, "state": "filled", "states_on_the_near_atoms": 2.3, "mostly_on": ["C246", "O83"]}, {"eV": 1.37, "state": "empty", "states_on_the_near_atoms": 0.9, "mostly_on": ["C246"]}], "bader_electrons_gained_by_the_electrode": 0.31, "bader_charges": {"C246": -0.95, "O83": -1.48, "Al203": 2.51, "Al153": 2.52}, "their_changes_from_the_clean_stack": {"O83": 0.23, "Al203": -0.07, "Al153": -0.06}, "spin_on_the_near_atoms_muB": 0.97, "shift_of_the_oxide's_bands_eV_by_distance_from_that_interface": {"4 Å": -0.17, "7 Å": -0.35, "10 Å": -0.28, "12 Å": -0.24, "15 Å": -0.17}}, "LAK": {"oxide_edges_nearest_the_defect_in_the_clean_stack_eV": {"valence": -2.93, "conduction": 1.55}, "those_edges_as_the_layer_of_defects_shifts_them_eV": {"valence": -2.93, "conduction": 1.55}, "peaks_that_it_adds_in_that_gap": [{"eV": -1.55, "state": "filled", "states_on_the_near_atoms": 3.8, "mostly_on": ["C246", "O83"]}], "bader_electrons_gained_by_the_electrode": -0.02, "bader_charges": {"C246": -1.85, "O83": -1.42, "Al138": 2.54, "Al129": 2.56, "Al203": 2.57}, "their_changes_from_the_clean_stack": {"O83": 0.3, "Al138": -0.05, "Al129": -0.04, "Al203": -0.02}, "spin_on_the_near_atoms_muB": 0.0, "shift_of_the_oxide's_bands_eV_by_distance_from_that_interface": {"4 Å": -0.02, "7 Å": -0.02, "10 Å": 0.05, "13 Å": -0.01, "15 Å": 0.01}}, "r²SCAN": {"oxide_edges_nearest_the_defect_in_the_clean_stack_eV": {"valence": -2.9, "conduction": 1.47}, "those_edges_as_the_layer_of_defects_shifts_them_eV": {"valence": -2.95, "conduction": 1.43}, "peaks_that_it_adds_in_that_gap": [{"eV": -2.42, "state": "filled", "states_on_the_near_atoms": 2.7, "mostly_on": ["C246"]}, {"eV": -1.57, "state": "filled", "states_on_the_near_atoms": 0.9, "mostly_on": ["C246"]}, {"eV": 0.86, "state": "empty", "states_on_the_near_atoms": 0.9, "mostly_on": ["C246"]}], "bader_electrons_gained_by_the_electrode": -0.28, "bader_charges": {"C246": -2.32, "Al203": 2.51, "Al138": 2.53, "Al129": 2.51}, "their_changes_from_the_clean_stack": {"Al203": -0.08, "Al138": -0.05, "Al129": -0.09}, "spin_on_the_near_atoms_muB": 0.96, "shift_of_the_oxide's_bands_eV_by_distance_from_that_interface": {"4 Å": 0.21, "7 Å": 0.03, "10 Å": 0.04, "12 Å": 0.1, "15 Å": 0.07}}}, "run_times": ["search of the defect's forms with the learned potential PET-MAD (245 atoms): 158 s on 16 vCPUs (Intel Xeon).", "relaxation with r²SCAN, 10 runs (245 atoms): 64 to 2,217 s each on 16 vCPUs (AMD EPYC, AMD EPYC 9755, AMD EPYC 9R45, Intel Xeon, Intel Xeon Platinum 8375C).", "single point with r²SCAN, 5 runs (245 atoms): 315 to 2,076 s each on 16 vCPUs (AMD EPYC, Intel Xeon, Intel Xeon 6975P-C, Intel Xeon Platinum 8375C).", "relaxations with a learned potential, and not DFT (245 atoms): 13 s on one shared H100.", "single point with r²SCAN (245 atoms): 784 s on 32 vCPUs (AMD EPYC 9755).", "single point with HSE06, 2 runs (245 atoms): 130 to 140 s each on one H200.", "relaxation with HSE06 (245 atoms): 34 s on one H200.", "relaxation with HSE06, 4 runs (245 atoms): 2,017 to 5,366 s each on 32 vCPUs (AMD EPYC 9755, Intel Xeon).", "run in the DFT code that needed a larger machine, 3 runs (245 atoms): 2,573 to 4,807 s each on 32 vCPUs (AMD EPYC, AMD EPYC 9755).", "single point with HSE06, 3 runs (245 atoms): 125 to 164 s each on one H100.", "relaxation with HSE06 (245 atoms): 66 s on one H100.", "single point with LAK, 4 runs (245 atoms): 856 to 1,895 s each on 16 vCPUs (AMD EPYC, AMD EPYC 9R45, Intel Xeon)."]}